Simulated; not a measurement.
{"formula": "AcMn2I8", "space_group": "C2/m", "property": "orbital make-up of the electronic states", "method": {"name": "r²SCAN+U+rVV10 (U = 1.7 eV on Mn), with Löwdin's projections of the states", "program": "our DFT code", "known_error": "In our tests on eleven compounds of Cr to Ni, VASP's U, which acts on other orbitals than our DFT code's, gave the d states 1 to 9 points more of the valence edge, in one made the lowest empty state another band's, and moved the d states' centre up by up to 0.4 eV and the anion's p down by up to 0.6 in the five where those were compared, while another choice of orbitals often changes a share by 10 to 60% of itself."}, "notes": ["Our DFT code projects the states on free atoms' orbitals, made orthogonal by Löwdin's method, and our own script averages over energy, so counts and shares are approximate.", "A shell's centre is the mean energy of the middle 80% of its filled states, over all its element's atoms, and its marks are the means around their 10% and 90% points. Its count includes its share of the bonds, so a formally empty shell has one too.", "Energies are from the valence-band top, and states are counted down to −12 eV, or −17 for Ac 6d and I 5p. A shell may have gaps between its marks, so its centre is a mean and needn't be a level. Weight in a distant band can pull a mark far out, and the centre too.", "The U lowers the filled states of the shell that it acts on and raises the empty ones, so these figures depend on its size.", "The shares of the highest filled and the lowest empty state are means over any states that are degenerate with them. Those within 0.3 eV can differ, since a flatter band nearby can outweigh that state.", "The rest of the states lies in shells that aren't named, such as most elements' outer s, or in no orbital, as between the atoms. Most metals' empty p shells aren't projected on, so their neighbours' counts and shares take in part of that weight.", "The d shell of Ac is wide enough to take in part of the neighbours' states, so its weight in the filled states can be too high.", "The f shell of Ac is empty in the free atom, so its count is mixed in from other states, and its weight in the filled states depends much on the projection.", "These states are calculated without spin–orbit coupling, which would split I 5p.", "The remaining notes are on the crystal's structure and ground state.", "In our tests on five chlorides and bromides, the gap in r²SCAN with a U was up to 1.5 eV too narrow.", "With spin–orbit coupling a gap in r²SCAN+U+rVV10 is usually too narrow, so it needn't be nearer the real one than the gap without.", "r²SCAN+U+rVV10 can choose the wrong magnetic order, or give one to a crystal that really has none."], "caution": "The crystal's structure or ground state is in some doubt; see the notes after the results.", "values": {"filled_shells": {"Mn 3d": {"electrons_per_atom": 5.3, "centre_eV": -3.64, "lower_mark_eV": -4.0, "upper_mark_eV": -1.4}, "Ac 6d": {"electrons_per_atom": 1.8, "centre_eV": null, "lower_mark_eV": null, "upper_mark_eV": -0.8}, "Ac 5f": {"electrons_per_atom": 0.5, "centre_eV": -2.17, "lower_mark_eV": -10.8, "upper_mark_eV": -0.4}, "I 5p": {"electrons_per_atom": 5.3, "centre_eV": -1.42, "lower_mark_eV": -3.0, "upper_mark_eV": -0.4}}, "shares_within_0.3_eV_of_the_valence_band_top_percent": {"I 5p": 91, "Mn 3d": 6, "Ac 5f": 1, "Ac 6d": 1, "the rest": 2}, "shares_within_0.3_eV_of_the_conduction_band_bottom_percent": {"I 5p": 92, "Mn 3d": 3, "Ac 6d": 1, "the rest": 4}, "shares_of_the_highest_filled_state_percent": {"I 5p": 91, "Mn 3d": 7, "Ac 5f": 1, "the rest": 1}, "shares_of_the_lowest_empty_state_percent": {"I 5p": 91, "Mn 3d": 3, "Ac 6d": 1, "the rest": 5}}, "structure": {"cell": {"a": 12.505, "b": 11.651, "c": 7.117, "beta": 99.54}, "sites": [["Mn", "4i", 0.2304, 0, 0.6694], ["Ac", "2a", 0, 0, 0], ["I", "4i", 0.232, 0, 0.2891], ["I", "4i", 0.4465, 0, 0.7768], ["I", "8j", 0.1195, 0.1872, 0.7629]], "relaxed_in": "r²SCAN+U+rVV10 (U = 1.7 eV on Mn)", "starting_structure": "a calculated one from the Alexandria database"}, "ground_state": {"method": "r²SCAN+U+rVV10", "program": "our DFT code", "energy_above_hull_meV_per_atom": 156, "magnetic_order": "antiferromagnetic"}, "notes_on_the_results": {"notes": ["Part of Ac 6d lies far down, among the s bands, which pull its lower mark down to −11.7 eV, and can pull its centre too, which comes out at −3.08 eV, so neither is given as a value.", "The remaining notes are on the crystal's structure and ground state.", "The ground state's band edges weren't searched for again with spin–orbit coupling, so its gap with that may be too wide."]}, "run_times": {"this_property": ["Our DFT code, r²SCAN+U+rVV10 single point with density of states (22 atoms, 36 k-points, 210-point k-mesh for the density of states, spin-polarised): 6.0 min on 16 vCPUs (Intel Xeon)."]}}